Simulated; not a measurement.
{"formula": "CrMnGaN", "space_group": "P-3m1", "property": "plasma frequency and Fermi velocity", "method": {"name": "r²SCAN", "program": "The DFT code and BoltzTraP2 26.3.1", "known_error": "In our tests on 28 metals, its plasma frequencies missed the measured ones by 13% in the median and were mostly too high, most of all in the magnets Fe and FeSn, at 1.7 and 2.6 times the measured."}, "notes": ["BoltzTraP2 interpolated the bands from 1006 irreducible k-points. The sums over the Fermi surface are at 300 K, without spin–orbit coupling, averaged over magnetic domains. The plasma frequency is Drude's, unscreened. All electrons are taken to have one mean free path λ, which isn't calculated. Correlations that make electrons heavier are left out.", "These are the figures of the magnetic order that is given, and can change much with that order.", "The remaining notes are on the crystal's structure and ground state.", "r²SCAN can give a metal moments that are too large, or that the real one lacks, and can choose the wrong order."], "caution": "The crystal's structure or ground state is in some doubt; see the notes after the results.", "values": {"plasma_frequency_eV": 2.01, "rms_fermi_velocity_1e5_m_per_s": 2.04, "resistivity_times_mean_free_path_1e-16_ohm_m2": 27.3, "lowest_plasma_frequency_eV": 1.72, "highest_plasma_frequency_eV": 2.14, "resistivity_times_mean_free_path_along_best_axis_1e-16_ohm_m2": 24.4, "resistivity_times_mean_free_path_along_worst_axis_1e-16_ohm_m2": 36.2}, "structure": {"cell": {"a": 2.898, "c": 12.883}, "sites": [["Cr", "2d", "1/3", "2/3", 0.0897], ["Mn", "2d", "1/3", "2/3", 0.4109], ["Ga", "2d", "1/3", "2/3", 0.7494], ["N", "1a", 0, 0, 0], ["N", "1b", 0, 0, 0.5]], "relaxed_in": "r²SCAN", "starting_structure": "a calculated one from the Open Quantum Materials Database"}, "ground_state": {"method": "r²SCAN", "program": "dft", "energy_above_hull_meV_per_atom": 121, "magnetic_order": "antiferromagnetic"}, "notes_on_the_results": {"notes": ["The plasma frequency is 2.14 eV in the ab plane and 1.72 along c, with a root mean square of 2.01. On their own k-mesh, these sums have 0.43 states per eV and atom at the Fermi level.", "The resistivity times λ is 24.4 × 10⁻¹⁶ Ω m² in the ab plane and 36.2 along c, with a harmonic mean of 27.3.", "The remaining notes are on the crystal's structure and ground state.", "In its magnetic order, a distortion strains the crystal by up to 2.6% and shifts atoms by up to 0.04 Å, which is averaged out in the structure that is given."]}, "run_times": {"this_property": ["r²SCAN single point with band energies, 6 runs (16 atoms, 648 k-points, spin-polarised): from 33 s (bands at 137 k-points) to 78 s (bands at 320 k-points) on 16 vCPUs (AMD EPYC), summing to 6.0 min.", "BoltzTraP2, band interpolation and Boltzmann transport, 3 runs (16 atoms, 14 bands): from 6 s (343 irreducible k-points) to 12 s (1,006 irreducible k-points) on 4 vCPUs (AMD EPYC), summing to 25 s.", "Together these used 98 vCPU-minutes."]}}